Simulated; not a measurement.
{"formula": "Ni3Al", "space_group": "Pm-3m", "property": "vacancy", "of": {"defect": "Al vacancy", "charge": 0}, "method": {"name": "r²SCAN supercell, relaxed in a fixed cell", "program": "dft", "known_error": "In 25 pure metals the vacancy's energy was 0.3 eV from the measured one on average and up to 1.1 eV off; no alloy or metallic compound was checked, and of magnetic compounds only two oxides, whose O vacancies were 0.3 and 0.9 eV too high."}, "notes": ["It is in a ferromagnetic supercell of 64 atoms that repeats every 10.0 Å.", "In the compound the chemical potential of Al is at most its element's, and wherever it is lower, the vacancy costs less by as much.", "The remaining notes are on the crystal's structure and ground state.", "r²SCAN can give a metal moments that are too large, or that the real one lacks, and can choose the wrong order."], "structure": {"cell": {"a": 3.526}, "sites": [["Ni", "3c", 0, 0.5, 0.5], ["Al", "1a", 0, 0, 0]], "relaxed_in": "r²SCAN", "starting_structure": "a calculated one from the Materials Project"}, "values": {"formation_energy_with_its_atom_put_in_its_element_eV": 3.66, "the_same_with_no_atom_moved_eV": 3.72, "element_as": "fcc Al (space group Fm-3m)", "change_of_net_moment_muB": 1.6}, "ground_state": {"method": "r²SCAN", "program": "dft", "energy_above_hull_meV_per_atom": 0, "magnetic_order": "ferromagnetic"}, "notes_on_the_results": {"notes": ["Relaxing moves the nearest atoms: 12 Ni by 0.03 Å inwards on average.", "A learned potential (PET-OMat) gave DFT its first guess, and found no other low minimum by pushing the atoms around this vacancy."]}, "run_times": {"this_property": ["The learned potential PET-OMat, relaxations of a supercell with a vacancy (63 atoms, 1 defect position): 23 s on 16 vCPUs (AMD EPYC).", "r²SCAN relaxation in a fixed cell, 2 runs (3×3×3 k-mesh, spin-polarised, 4 steps): 32 s (63 atoms) and 35 s (64 atoms) on 16 vCPUs (AMD EPYC).", "r²SCAN single point, 2 runs (4 atoms, spin-polarised): 4 s (432 k-points) and 8 s (3,456 k-points) on 4 vCPUs (AMD EPYC).", "r²SCAN single point, 2 runs (63 atoms, spin-polarised): 22 s (3×3×3 k-mesh) and 82 s (6×6×6 k-mesh) on 16 vCPUs (AMD EPYC).", "Together these used 53 vCPU-minutes.", "Its runs, timed or not, include those on the perfect crystal, but not any shared ones behind its element's energy."]}}